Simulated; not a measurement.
{"formula": "Ag6(AsF6)F6", "space_group": "R-3", "property": "band gap", "method": {"name": "HSE06, without phonons or spin–orbit coupling", "program": "dft", "known_error": "In our tests HSE06 and r²SCAN disagreed on which magnets are half-metals, as on Co₂MnSi and Co₂FeSi, and we have no test of one spin's gap against measurement."}, "notes": ["HSE06 exaggerates a metal's splitting of the spins, and can make a half-metal of one that really has no such gap, or no moments.", "The calculation keeps the crystal's symmetry, so it could miss a gap that needs orbitals or charges to order, or atoms to pair.", "The remaining notes are on the crystal's structure and ground state.", "Without a U, r²SCAN can turn an insulating oxide or halide with moments into a metal.", "r²SCAN can give a metal moments that are too large, or that the real one lacks, and can choose the wrong order."], "caution": "The crystal's structure or ground state is in some doubt; see the notes after the results.", "values": {"band_gap_eV": 0.0, "gap_of_one_spin_eV": 2.88, "sizes_of_the_largest_moments_within_atomic_spheres_μB": {"Ag": 0.11}}, "structure": {"cell": {"a": 10.173, "c": 9.873}, "sites": [["Ag", "18f", 0.0333, 0.2406, 0.6414], ["As", "3a", 0, 0, 0], ["F", "18f", 0.0171, 0.2323, 0.3939], ["F", "18f", 0.0594, 0.1603, 0.8982]], "relaxed_in": "r²SCAN", "starting_structure": "a calculated one from the Open Quantum Materials Database"}, "ground_state": {"method": "r²SCAN", "program": "dft", "energy_above_hull_meV_per_atom": 32, "band_gap_eV": 0.0, "magnetic_order": "ferromagnetic", "kind_of_order_is_decided_in_this_method": false}, "notes_on_the_results": {"notes": ["It is a half-metal in HSE06: the majority spin has a gap of 2.88 eV, with the Fermi level about 0.5 eV above the gap's lower edge.", "In r²SCAN it is a half-metal too.", "The remaining notes are on the crystal's structure and ground state.", "The magnetic order is undecided, since a rougher run with opposed spins, which are slight within the atomic spheres, ended near or below parallel spins and wasn't followed up.", "The ground state's Fermi level lies about 0.2 eV below a gap of about 1.2 eV, with 1 hole between them for every 19 atoms."]}, "run_times": {"this_property": ["HSE06 single point with band energies (19 atoms, 54 k-points, bands at 5 k-points, spin-polarised): 5.0 min on 16 vCPUs (AMD EPYC).", "PBEsol+U single point (19 atoms, 3×3×3 k-mesh, spin-polarised): 9 s on 4 vCPUs (AMD EPYC).", "HSE06 single point (19 atoms, 54 k-points, spin-polarised): 2.6 min on 16 vCPUs (AMD EPYC).", "Together these used 2.1 vCPU-hours."]}}